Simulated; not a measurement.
{"formula": "BaCaAu2Ge2", "space_group": "P-3m1", "property": "magnetic ground state among collinear orders", "method": {"name": "r²SCAN", "program": "dft", "known_error": "On metals with no moment on V to Ni or in an f shell in our tests, it told rightly whether a magnet has a net moment or is an antiferromagnet in 4 of 7, gave moments to 7 of 18 that have no magnetic order, and made weak magnets' moments several times too large. Its competing phases and elements may have used any of our builds. Put on one zero, their energies agreed within 0.13 meV per atom in nine of ten, but about one magnetic run in fifty ended in another state."}, "notes": ["The values leave out spin–orbit coupling."], "caution": "Some of these results are doubtful; see the notes after them.", "values": {"magnetic_order": "none", "kind_of_order_is_decided_in_this_method": false, "net_moment_μB_per_formula_unit": 0.0}, "structure": {"cell": {"a": 4.596, "c": 7.939}, "sites": [["Ba", "1a", 0, 0, 0], ["Ca", "1b", 0, 0, 0.5], ["Au", "2d", "1/3", "2/3", 0.3071], ["Ge", "2d", "1/3", "2/3", 0.7041]], "relaxed_in": "r²SCAN", "starting_structure": "a calculated one from the Alexandria database"}, "ground_state": {"method": "r²SCAN", "program": "dft", "energy_above_hull_meV_per_atom": 49}, "notes_on_the_results": {"notes": ["A second start reached a lower form with another magnetic state, so the kind of order isn't decided.", "Started from a learned potential's guess instead, DFT relaxes the crystal into another form, with space group P-3m1 and 24.86 Å³ per atom, which is 7 meV per atom lower, and which the energy above the hull doesn't count. That form is antiferromagnetic, with moments of up to 0.12 μB within atomic spheres.", "No lower state came from starting with parallel or opposed spins."]}}